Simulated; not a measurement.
{"material": "Ca(111) on Nb₂C(01−11) (anti-CdI₂ structure)", "family": "metal films on conducting carbides and nitrides", "design": {"metal": "Ca(111)", "substrate": "Nb2C(01-11)"}, "interface": "Ca(111) on Nb₂C(01−11) (anti-CdI₂ structure)", "metal_structure": "fcc", "model": "A clean film on a clean face, at 0 K. It is strained to a common cell with at least six of its atoms to a layer, and never to a smaller one or a multiple of that, even where the two lattices match, so it usually meets the face at many different sites. The work of adhesion is the work to part them, or twice the metal's surface energy if that is less. The contact angle follows from it by the Young–Dupré equation.", "method": "r²SCAN+rVV10 with PAW at 450 eV, in the DFT code. The learned potential PET-MAD searched for the face's reconstruction and the film's placing, and DFT relaxed the lowest that it found, with the ceramic's lower half held and the film's outer layers rigid. There is no dipole correction. Each material's crystal and surface energy, and an insulator's band edges, were calculated once beforehand, and aren't among this design's timed runs.", "check_against_measurements": {"summary": "The work of adhesion was compared with published wetting, mostly read at second hand (Samsonov 1980, Xiao 1996, Nicholas 1998, Frage 2002, and others). Nearly all is of liquid drops, whose works were divided by 0.78, the median ratio of the liquids' measured tensions to the calculated surface energies. Only six pairs on these crystals were scored, too few for a verdict. Changes between Ag, Cu, Co and Ni on TiN were 0.89 J/m² off, against 1.68 for predicting none. The one change of substrate was 2.7 J/m² off, against a single doubtful angle for Co on ZrN, so the least change is supported only for a change of metal. On TiN and TiC, Ag, Cu, Co and Sn came out 0.5 to 1.2 J/m² too high. Pairs that reacted in the laboratory or were disputed were left out, though some are allowed here, such as Co on TiC. The angle was not scored, and the height is unchecked. Those six are all on the rock salt structure. Two that were found later, Cu on Mo₂C and Ag on Ti₂SnC, were missed by 0.1 and 0.2 J/m². The second was calculated to wet fully, so its value is just twice silver's surface energy. The other structures are unchecked, as are films of Sb, Bi and compounds.", "properties": {"work of adhesion": {"bar": "missed, with an error in a change of 1.30 J/m² where at most 0.45 was allowed, on 4 independent changes where 8 were needed", "least_change_taken_as_resolved": "1.5 J/m²"}}}, "warnings": ["To fit the cell, the film is strained by over 7% in one direction, far more than a thick film would hold. The work to part is that strained film's, while the metal's surface energy, which sets the contact angle and caps the work of adhesion, is the unstrained one."], "work_of_adhesion_J_per_m2": 1.12, "work_to_part_J_per_m2": 1.97, "work_to_part_before_sides_relax_J_per_m2": 2.07, "work_to_part_by_PET_MAD_J_per_m2": 1.69, "given_back_as_sides_relax_J_per_m2": {"film": 0.06, "ceramic": 0.04}, "contact_angle_degrees": 0, "metal_surface_energy_J_per_m2": 0.56, "ceramic_surface_energy_mean_of_both_faces_J_per_m2": 2.74, "first_layer_above_highest_ceramic_atom_angstrom": 2.56, "first_layer_to_nearest_ceramic_atom": {"Ca–Nb": {"least_angstrom": 2.87, "mean_angstrom": 3.06, "film_atoms": 9, "film_atoms_near_the_least": 9, "near_means_within_angstrom": 0.35}, "Ca–C": {"least_angstrom": 2.65, "mean_angstrom": 3.12, "film_atoms": 9, "film_atoms_near_the_least": 5, "near_means_within_angstrom": 0.35}}, "in_the_top_angstrom_of_a_cell_of_the_bare_face": "1 C and 2 Nb", "area_angstrom2": 123.9, "film_principal_strains": [0.0737, -0.038], "angle_as_laid_between_film_shortest_in_plane_bond_and_face_shortest_repeat_degrees": 27.4, "k_mesh": [3, 3, 1], "crystals": ["Nb₂C is indexed in P-3m1, with a = 3.127 Å, c = 4.972 Å, as DFT relaxed it. It started from the Materials Project's entry mp-2318, which PET-MAD relaxed first."], "structure_relaxed_by_PET_MAD": {"cell_angstrom": [[-0.0, 11.323, 0.0], [-10.944, -5.661, 0.0], [0.0, 0.0, 30.566]], "elements": ["Nb", "Nb", "Nb", "Nb", "Nb", "Nb", "Nb", "C", "C", "C", "C", "C", "C", "C", "Nb", "Nb", "Nb", "Nb", "Nb", "Nb", "Nb", "Nb", "Nb", "Nb", "Nb", "Nb", "Nb", "Nb", "C", "C", "C", "C", "C", "C", "C", "Nb", "Nb", "Nb", "Nb", "Nb", "Nb", "Nb", "Nb", "Nb", "Nb", "Nb", "Nb", "Nb", "Nb", "C", "C", "C", "C", "C", "C", "C", "Nb", "Nb", "Nb", "Nb", "Nb", "Nb", "Nb", "Nb", "Nb", "Nb", "Nb", "Nb", "Nb", "Nb", "C", "C", "C", "C", "C", "C", "C", "Nb", "Nb", "Nb", "Nb", "Nb", "Nb", "Nb", "Ca", "Ca", "Ca", "Ca", "Ca", "Ca", "Ca", "Ca", "Ca", "Ca", "Ca", "Ca", "Ca", "Ca", "Ca", "Ca", "Ca", "Ca", "Ca", "Ca", "Ca", "Ca", "Ca", "Ca", "Ca", "Ca", "Ca", "Ca", "Ca", "Ca", "Ca", "Ca", "Ca", "Ca", "Ca", "Ca"], "positions_angstrom": [[-7.818, 1.067, 5.521], [-4.691, 1.067, 5.521], [-6.254, 6.728, 5.521], [-1.564, 1.067, 5.521], [-3.127, 6.728, 5.521], [-9.381, -4.595, 5.521], [-0.0, 6.728, 5.521], [-9.381, 2.538, 5.5], [-6.254, 2.538, 5.5], [-7.818, -3.123, 5.5], [-3.127, 2.538, 5.5], [-4.691, 8.199, 5.5], [-0.0, 2.538, 5.5], [-1.564, 8.199, 5.5], [-7.817, 4.019, 5.826], [-4.69, 4.019, 5.826], [-6.254, -1.643, 5.826], [-1.563, 4.019, 5.826], [-3.127, 9.68, 5.826], [-9.38, -1.643, 5.826], [-10.944, 4.019, 5.826], [-9.38, 2.35, 7.8], [-6.254, 2.35, 7.8], [-7.817, -3.311, 7.8], [-3.126, 2.35, 7.8], [-4.69, 8.012, 7.8], [-10.944, -3.311, 7.8], [-1.563, 8.012, 7.8], [-7.817, 3.886, 7.972], [-4.69, 3.886, 7.972], [-6.254, -1.775, 7.972], [-1.563, 3.886, 7.972], [-3.127, 9.547, 7.972], [-9.381, -1.775, 7.972], [0.0, 9.547, 7.972], [-9.381, 5.413, 8.168], [-6.254, 5.413, 8.168], [-7.817, -0.248, 8.168], [-3.127, 5.413, 8.168], [-4.69, -0.248, 8.168], [0.0, 5.413, 8.168], [-1.564, -0.248, 8.168], [-7.816, 3.648, 10.162], [-4.705, 3.634, 10.151], [-6.246, -1.995, 10.178], [-1.548, 3.635, 10.154], [-3.127, 9.334, 10.162], [-9.381, -2.01, 10.164], [-0.008, 9.324, 10.177], [-9.375, 5.184, 10.373], [-6.255, 5.174, 10.377], [-7.826, -0.475, 10.377], [-3.128, 5.168, 10.318], [-4.69, -0.46, 10.391], [-0.001, 5.175, 10.38], [-1.566, -0.462, 10.39], [-9.392, 1.041, 10.497], [-6.263, 1.038, 10.515], [-7.811, 6.701, 10.49], [-3.129, 1.058, 10.527], [-4.694, 6.695, 10.448], [-10.939, -4.624, 10.511], [-1.564, 6.695, 10.45], [-9.32, 5.032, 12.497], [-6.222, 5.035, 12.529], [-7.884, -0.622, 12.508], [-3.135, 4.996, 12.39], [-4.682, -0.602, 12.556], [-10.985, -0.622, 12.535], [-1.572, -0.602, 12.555], [-9.453, 0.908, 12.805], [-6.289, 0.876, 12.825], [-7.755, 6.565, 12.792], [-3.126, 0.925, 12.831], [-4.676, 6.53, 12.772], [-10.911, -4.788, 12.816], [-1.594, 6.532, 12.769], [-7.866, 2.35, 12.843], [-4.728, 2.38, 12.872], [-6.196, 8.076, 12.771], [-1.52, 2.381, 12.87], [-3.135, 8.002, 12.717], [-9.334, -3.312, 12.833], [-11.014, 2.413, 12.781], [-10.606, 5.265, 15.286], [-3.072, 9.102, 15.504], [-10.025, 12.687, 15.431], [-7.145, 6.984, 15.394], [-3.109, 16.615, 15.259], [-10.491, 9.089, 15.556], [-6.641, 14.715, 15.567], [-3.109, 12.73, 15.473], [-6.559, 10.874, 15.304], [-11.844, 7.155, 18.703], [-4.534, 10.977, 18.713], [-11.827, 3.413, 18.679], [-8.197, 9.084, 18.68], [-4.612, 7.174, 18.594], [-11.892, 10.994, 18.657], [-8.264, 5.282, 18.682], [-4.5, 14.77, 18.708], [-8.139, 12.802, 18.719], [-2.359, 14.742, 21.862], [-6.007, 12.855, 21.862], [-2.359, 10.968, 21.862], [-9.655, 10.968, 21.862], [-6.007, 9.081, 21.862], [-2.359, 7.193, 21.862], [-9.655, 7.193, 21.862], [-6.007, 5.306, 21.862], [-9.655, 3.419, 21.862], [-10.871, 5.306, 25.066], [-3.575, 9.08, 25.066], [-10.871, 12.855, 25.066], [-7.223, 7.193, 25.066], [-3.575, 16.629, 25.066], [-10.871, 9.08, 25.066], [-7.223, 14.742, 25.066], [-3.575, 12.855, 25.066], [-7.223, 10.968, 25.066]]}, "structure_relaxed_by_DFT": {"cell_angstrom": [[-0.0, 11.323, 0.0], [-10.944, -5.661, 0.0], [0.0, 0.0, 30.566]], "elements": ["Nb", "Nb", "Nb", "Nb", "Nb", "Nb", "Nb", "C", "C", "C", "C", "C", "C", "C", "Nb", "Nb", "Nb", "Nb", "Nb", "Nb", "Nb", "Nb", "Nb", "Nb", "Nb", "Nb", "Nb", "Nb", "C", "C", "C", "C", "C", "C", "C", "Nb", "Nb", "Nb", "Nb", "Nb", "Nb", "Nb", "Nb", "Nb", "Nb", "Nb", "Nb", "Nb", "Nb", "C", "C", "C", "C", "C", "C", "C", "Nb", "Nb", "Nb", "Nb", "Nb", "Nb", "Nb", "Nb", "Nb", "Nb", "Nb", "Nb", "Nb", "Nb", "C", "C", "C", "C", "C", "C", "C", "Nb", "Nb", "Nb", "Nb", "Nb", "Nb", "Nb", "Ca", "Ca", "Ca", "Ca", "Ca", "Ca", "Ca", "Ca", "Ca", "Ca", "Ca", "Ca", "Ca", "Ca", "Ca", "Ca", "Ca", "Ca", "Ca", "Ca", "Ca", "Ca", "Ca", "Ca", "Ca", "Ca", "Ca", "Ca", "Ca", "Ca", "Ca", "Ca", "Ca", "Ca", "Ca", "Ca"], "positions_angstrom": [[-7.818, 1.067, 5.521], [-4.691, 1.067, 5.521], [-6.254, 6.728, 5.521], [-1.564, 1.067, 5.521], [-3.127, 6.728, 5.521], [-9.381, -4.595, 5.521], [-0.0, 6.728, 5.521], [-9.381, 2.538, 5.5], [-6.254, 2.538, 5.5], [-7.818, -3.123, 5.5], [-3.127, 2.538, 5.5], [-4.691, 8.199, 5.5], [-0.0, 2.538, 5.5], [-1.564, 8.199, 5.5], [-7.817, 4.019, 5.826], [-4.69, 4.019, 5.826], [-6.254, -1.643, 5.826], [-1.563, 4.019, 5.826], [-3.127, 9.68, 5.826], [-9.38, -1.643, 5.826], [-10.944, 4.019, 5.826], [-9.38, 2.35, 7.8], [-6.254, 2.35, 7.8], [-7.817, -3.311, 7.8], [-3.126, 2.35, 7.8], [-4.69, 8.012, 7.8], [-10.944, -3.311, 7.8], [-1.563, 8.012, 7.8], [-7.817, 3.886, 7.972], [-4.69, 3.886, 7.972], [-6.254, -1.775, 7.972], [-1.563, 3.886, 7.972], [-3.127, 9.547, 7.972], [-9.381, -1.775, 7.972], [0.0, 9.547, 7.972], [-9.381, 5.413, 8.168], [-6.254, 5.413, 8.168], [-7.817, -0.248, 8.168], [-3.127, 5.413, 8.168], [-4.69, -0.248, 8.168], [0.0, 5.413, 8.168], [-1.564, -0.248, 8.168], [-7.818, 3.675, 10.165], [-4.701, 3.664, 10.148], [-6.245, -1.973, 10.163], [-1.55, 3.664, 10.148], [-3.127, 9.354, 10.173], [-9.378, -1.985, 10.167], [-0.007, 9.348, 10.162], [-9.377, 5.222, 10.35], [-6.253, 5.214, 10.348], [-7.819, -0.438, 10.354], [-3.125, 5.208, 10.305], [-4.69, -0.428, 10.368], [0.002, 5.215, 10.351], [-1.562, -0.429, 10.368], [-9.391, 1.087, 10.51], [-6.26, 1.085, 10.525], [-7.804, 6.747, 10.506], [-3.125, 1.095, 10.534], [-4.687, 6.741, 10.471], [-10.935, -4.577, 10.522], [-1.563, 6.741, 10.474], [-9.325, 5.1, 12.479], [-6.224, 5.098, 12.499], [-7.87, -0.558, 12.486], [-3.128, 5.055, 12.388], [-4.681, -0.543, 12.528], [-10.974, -0.56, 12.504], [-1.564, -0.545, 12.527], [-9.441, 0.95, 12.806], [-6.283, 0.924, 12.838], [-7.756, 6.609, 12.798], [-3.121, 0.966, 12.823], [-4.666, 6.564, 12.79], [-10.906, -4.739, 12.831], [-1.592, 6.566, 12.791], [-7.858, 2.411, 12.832], [-4.716, 2.431, 12.835], [-6.196, 8.118, 12.752], [-1.528, 2.431, 12.836], [-3.129, 8.07, 12.74], [-9.335, -3.25, 12.824], [-11.004, 2.456, 12.762], [-10.602, 5.277, 15.276], [-3.076, 9.168, 15.527], [-9.978, 12.702, 15.376], [-7.185, 7.019, 15.35], [-3.102, 16.747, 15.233], [-10.553, 9.056, 15.555], [-6.614, 14.694, 15.573], [-3.105, 12.805, 15.433], [-6.551, 10.909, 15.287], [-11.847, 7.147, 18.668], [-4.547, 10.988, 18.673], [-11.825, 3.394, 18.647], [-8.21, 9.084, 18.635], [-4.631, 7.179, 18.572], [-11.892, 10.989, 18.622], [-8.259, 5.279, 18.649], [-4.492, 14.777, 18.679], [-8.15, 12.807, 18.683], [-2.359, 14.736, 21.82], [-6.007, 12.849, 21.82], [-2.359, 10.962, 21.82], [-9.655, 10.962, 21.82], [-6.007, 9.075, 21.82], [-2.359, 7.188, 21.82], [-9.655, 7.188, 21.82], [-6.007, 5.301, 21.82], [-9.655, 3.414, 21.82], [-10.871, 5.301, 25.023], [-3.575, 9.075, 25.023], [-10.871, 12.849, 25.023], [-7.223, 7.188, 25.023], [-3.575, 16.624, 25.023], [-10.871, 9.075, 25.023], [-7.223, 14.736, 25.023], [-3.575, 12.849, 25.023], [-7.223, 10.962, 25.023]]}, "work_of_adhesion_is_capped": "The calculated work to part is larger than the metal's own work of cohesion, so the work of adhesion is the latter. The work to part is the interface's, and a margin of under about 0.1 J/m² doesn't settle which would break first.", "run_times": ["search of a film's placings with PET-MAD (120 atoms): 63 s on 16 vCPUs (AMD EPYC).", "r²SCAN+rVV10 relaxation of a slab, 5 runs (36 to 120 atoms): 51 to 556 s each on 16 vCPUs (AMD EPYC, Intel Xeon)."]}